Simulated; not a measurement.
{"series": "SiH3N(CH3)2* → SiH2N(CH3)2* + H* on tetragonal MoSi₂(112)", "what_changes": "the layer that covers the face", "about": "These values are gathered from the members' own records, and the series may have further members that aren't given here. A pair of members is compared in the methods that have both. The methods disagree on it if two put it in opposite orders, each by more than any stated margin, and it's otherwise too close to tell if one is within that margin. Signs are counted likewise. A percentage is null where the mean size is within the margin. Agreement between methods doesn't show that they're right.", "quantities": [{"quantity": "the top above the free molecule, in eV", "methods_and_checks": ["Plane-wave PAW DFT. rev-vdW-DF2 made the structures and vibrations, from starts that learned potentials proposed, and r²SCAN+rVV10, optB88-vdW and RPBE are single points on those structures. optB88-vdW is close kin to rev-vdW-DF2, so their agreement shows little. RPBE has no dispersion, so it binds large fragments too weakly, to the slab and to each other. A star marks what is adsorbed. Energies are electronic, with no zero-point energy unless they say so. PET-MAD ran with D3 dispersion. A covered cell keeps its whole layer, and no barrier to getting through that is counted. Against 15 barriers of small molecules on Ru, Rh, Ir and NiAl, derived from measurements (three are those of functionals that match molecular beams, one of them RPBE), the mean absolute error was 0.41 eV (46% of the mean size) in rev-vdW-DF2, 0.50 (55%) in r²SCAN+rVV10, 0.35 (39%) in optB88-vdW and 0.16 (18%) in RPBE. On average rev-vdW-DF2 put the 7 from the gas 0.56 eV (77%) too low, the 5 splittings on the surface 0.29 eV (31%) too low and the 3 recombinations 0.28 eV (22%) too high. In rev-vdW-DF2, 29 differences between them of over 0.2 eV (0.87 on average) were 58% off, and 86% had the right sign. So rev-vdW-DF2 missed our pass mark (0.2 eV and 25%, with differences under 50% off and 85% right in sign). RPBE met it. Trends between faces are barely tested. No measured case had a halogen, a precursor or a large ligand, or was on Mo or a silicide. That check is of clean faces. Among spectators only two values were checked, water's binding among O on Ru and CO's barrier to burning among O on Rh (with 0.44 of a layer, against the measured 0.5), and the mean absolute error was 0.18 eV (20% of the mean size) in rev-vdW-DF2, 0.33 (37%) in r²SCAN+rVV10, 0.18 (21%) in optB88-vdW and 0.27 (30%) in RPBE. These are too few for a pass."], "members": [{"member": "none", "rev-vdW-DF2": -0.87, "r²SCAN+rVV10": -0.9, "optB88-vdW": -0.84, "RPBE": 0.22}, {"member": "C6H6*, 3 in the cell, or 1.8 a nm² (C6H6 is benzene, C6H6)", "note": "Its own record lists doubts.", "rev-vdW-DF2": -0.1, "r²SCAN+rVV10": -0.11, "optB88-vdW": -0.16, "RPBE": 0.91}, {"member": "(CH3)3CN*, 4 in the cell, or 2.4 a nm²", "rev-vdW-DF2": 0.83, "r²SCAN+rVV10": 0.84, "optB88-vdW": 0.71, "RPBE": 2.12}, {"member": "(Cp)*, 6 in the cell, or 3.6 a nm² (Cp is cyclopentadienyl, C5H5)", "note": "Its own record lists doubts. ", "rev-vdW-DF2": 0.73, "r²SCAN+rVV10": 0.65, "optB88-vdW": 0.68, "RPBE": 2.33}, {"member": "N(CH3)2*, 5 in the cell, or 4.0 a nm²", "note": "Its own record lists doubts.", "rev-vdW-DF2": 0.87, "r²SCAN+rVV10": 0.71, "optB88-vdW": 0.79, "RPBE": 2.53}, {"member": "I*, 7 in the cell, or 5.6 a nm²", "note": "Its own record lists doubts. ", "rev-vdW-DF2": 0.13, "r²SCAN+rVV10": 0.08, "optB88-vdW": 0.17, "RPBE": 2.29}, {"member": "Br*, 8 in the cell, or 6.5 a nm²", "note": "Its own record lists doubts. ", "rev-vdW-DF2": 0.59, "r²SCAN+rVV10": 0.53, "optB88-vdW": 0.5, "RPBE": 1.96}, {"member": "CO*, 10 in the cell, or 8.1 a nm²", "note": "On the lowest proposed path DFT couldn't converge this step's saddle, so the barrier is only an estimate, which may be too high or too low. Its own record lists doubts. ", "rev-vdW-DF2": 0.67, "r²SCAN+rVV10": 0.66, "optB88-vdW": 0.46, "RPBE": 1.27}, {"member": "Cl*, 10 in the cell, or 8.1 a nm²", "note": "Its own record lists doubts. ", "r²SCAN+rVV10": 1.12, "optB88-vdW": 0.78, "RPBE": 2.33}, {"member": "O*, 15 in the cell, or 12.1 a nm²", "note": "Its own record lists doubts. ", "rev-vdW-DF2": -0.06, "r²SCAN+rVV10": -0.04, "optB88-vdW": -0.19, "RPBE": 0.9}, {"member": "F*, 18 in the cell, or 14.5 a nm²", "note": "Its own record lists doubts. ", "r²SCAN+rVV10": 0.37, "optB88-vdW": 0.43, "RPBE": 1.83}, {"member": "Si*, 21 in the cell, or 16.9 a nm²", "note": "Its own record lists doubts. ", "r²SCAN+rVV10": -0.17, "optB88-vdW": -0.24, "RPBE": 0.9}, {"member": "Mo*, 24 in the cell, or 19.4 a nm²", "note": "On the lowest proposed path DFT found no saddle, and its start relaxed straight to the products. Its own record lists doubts. ", "rev-vdW-DF2": -3.31, "r²SCAN+rVV10": -3.67, "optB88-vdW": -3.09, "RPBE": -2.02}]}]}